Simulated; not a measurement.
{"formula": "WNCl3", "space_group": "P-1", "property": "band gap", "method": {"name": "HSE06, without phonons or spin–orbit coupling, but for the values that name the coupling", "program": "dft", "known_error": "We have no test on such crystals, and in our tests on other compounds of early transition metals HSE06 was usually wider than the measured gap, mostly an edge of absorption, by 0.4 to 1.0 eV."}, "notes": ["The change that spin–orbit coupling makes to the gap is from HSE06 made self-consistent with it.", "Coordinates of k are in the reciprocal axes of the conventional cell."], "values": {"band_gap_eV": 2.83, "gap_type": "direct", "valence_top_at": "zone-boundary point k = (0.5, 0, 0)", "conduction_bottom_at": "zone-boundary point k = (0.5, 0, 0)", "least_direct_gap_eV": 2.83, "band_gap_with_spin_orbit_eV": 2.76, "gap_type_with_spin_orbit": "indirect", "least_direct_gap_with_spin_orbit_eV": 2.81}, "structure": {"cell": {"a": 7.808, "b": 8.139, "c": 9.092, "alpha": 98.05, "beta": 106.27, "gamma": 112.07}, "sites": [["W", "2i", 0.0138, 0.0582, 0.2282], ["W", "2i", 0.1284, 0.3552, 0.6205], ["N", "2i", 0.063, 0.2251, 0.3927], ["N", "2i", 0.0556, 0.1638, 0.6886], ["Cl", "2i", 0.07, 0.231, 0.0458], ["Cl", "2i", 0.193, 0.652, 0.4755], ["Cl", "2i", 0.2202, 0.5835, 0.8434], ["Cl", "2i", 0.3212, 0.0631, 0.2882], ["Cl", "2i", 0.3228, 0.048, 0.8846], ["Cl", "2i", 0.4483, 0.4087, 0.6608]], "relaxed_in": "r²SCAN+rVV10", "starting_structure": "a calculated one from the Materials Project"}, "ground_state": {"method": "r²SCAN+rVV10", "program": "dft", "energy_above_hull_meV_per_atom": 3, "band_gap_eV": 2.06, "band_gap_with_spin_orbit_eV": 2.0, "magnetic_order": "none"}, "run_times": {"this_property": ["HSE06 single point with band energies (20 atoms, 3×3×3 k-mesh, bands at 9 k-points): 33 s on 32 vCPUs (Intel Xeon).", "HSE06 single point with band energies (20 atoms, 12 k-points, bands at 2 k-points): 35 s on 16 vCPUs (Intel Xeon).", "HSE06+SOC single point with band energies (20 atoms, 12 k-points, bands at 2 k-points): 2.0 min on 32 vCPUs (Intel Xeon).", "Together these used 91 vCPU-minutes."]}}